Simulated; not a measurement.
{"property": "formation energy and charge levels of a defect in a 2D semiconductor or insulator", "host": "monolayer GaS (GaSe type)", "formula": "GaS", "defect": "the atoms of CH on a site of S", "symbol": "CH_S", "series": ["Groups on a site of S, in monolayer GaS, with what is put in changing", "Monolayers with CH on the site of an anion, with the host changing"], "method": "Plane-wave PAW DFT in our DFT code, on a free-standing monolayer that repeats only in its plane, with no symmetry and no vibrations. r²SCAN+rVV10 made 90 rough relaxations in a cell of 48 sites at one k-point, from different sites, remade bonds, random moves and net spins, and from the lowest neutral shapes among 120 relaxations in the learned potential PET-MAD and in another. r²SCAN+rVV10 relaxed the lowest few at each charge in the main cell of 144 sites at Γ, and HSE06, which has no dispersion here, relaxed the lowest few of those, and each charge's shape at the next. r²SCAN+rVV10 also tried HSE06's lowest. rev-vdW-DF2 relaxed only r²SCAN+rVV10's lowest, or failing that HSE06's. Each of these three functionals has its own lattice, which is held. Forces were brought under 0.025 eV/Å. The charges from −2 to +2 were tried. The screened hybrid is a single point on HSE06's structure. It is r²SCAN with a share of exact exchange that follows the sheet's calculated screening, from 15% at short range to 100% at long range. Spin–orbit coupling is only in the values that name it, which are single points with any moment along the normal. Each listed charge's lowest state in the main cell was tested by our DFT code's search for lower electronic states. A charged cell is corrected to a lone defect by our own form of the dielectric-slab correction (after Komsa and others, Phys. Rev. X 4, 031044), with r²SCAN+rVV10's static polarisabilities and the far atoms' potentials. The large cell has 256 sites.", "lab_check_and_known_error": "This kind missed its lab check for levels, sites and ionisation energies, and passed it for the type of doping. The levels were measured by tunnelling in Mo and W dichalcogenides on substrates, while these sheets are free, and are themselves uncertain by 0.1 to 0.35 eV. With spin–orbit shifts added, HSE06's one-electron levels missed 21 measured depths by 0.30 eV on average (14% of the gap, against a mark of 10%), mostly by being shallower, and ordered 87% of clearly different pairs rightly. Its charge transition levels missed 12 by 0.29 eV (15%), the screened hybrid's by 0.27 (14%), and both ordered only 55% rightly. HSE06 had the measured type of doping in 24 of 26 cases, and the site, shape or spin in 10 of 14, some of them measured on thicker crystals, and two hosts' ionisation energies missed by 3% on average. Before doubtful measurements were set aside those were 25 of 29, 10 of 15 and, for three hosts, 6%. No formation energy was checked against a measurement. In r²SCAN+rVV10, and mostly in Mo and W dichalcogenides, a cell about twice as large moved formation energies and levels by 0.02 eV on average (under 1% of the mean energy or gap), though a shallow carrier's can move by 0.2. In that functional VASP repeated 49 formation energies to 0.02 eV on average (0.7% of their mean size), and 99 levels to under 0.01 eV (0.3% of the gap). In 59 cases from across this kind, a search with three times the starts found an HSE06 state that was over 0.1 eV lower (4% of a typical gap) at 10 of 195 charges, by up to 0.85 eV, though at none in a Mo or W dichalcogenide.", "definitions": "A defect counts as named while its guests stay near their sites and no other atom leaves its own by most of a bond. Other defects of the same atoms, such as swaps, weren't searched in full. Charge transition levels are thermodynamic, between the lowest shapes and spins found at each charge, and include the weakly screened energy of charging a sheet in vacuum. Of the band gaps, only the screened hybrid's and G₀W₀'s have that energy too, so a level just beyond another method's edge (a negative depth) can be inside a free sheet's gap. The screened hybrid's depths can be a few tenths of an eV too large, as its gap is mostly wider than G₀W₀'s and lacks spin–orbit coupling. A substrate or a dielectric would narrow the gap, and make donors and acceptors shallower. A carrier spreads over the cell if its mean weight on the outer half of the atoms is over 60% of that on all. A charge that is only such a carrier isn't counted, and a method that doesn't hold a charge has no value for its levels. A defect that is positive at mid-gap acts as a donor, and one that is negative as an acceptor, while a neutral one may still be a deep trap. There two charges are given where a level lies within 0.1 eV, and a neutral defect's spread carrier counts as given up. The screening length is 2π times the in-plane polarisability. One-electron levels are Kohn–Sham eigenvalues above that method's valence band, aligned by the far atoms with no charge correction. They're among the ten bands on either side of the last filled one, less those that spread over the cell. Without spin or spin–orbit coupling each holds two electrons. HSE06's solid reservoirs have r²SCAN+rVV10's cells, which are scaled to its own minimum unless they hold layers, chains or molecules. In a limit that is rich in one of the host's elements, the monolayer sets the other's, and no further compound is considered. A method in which the monolayer is unstable against its elements has no such limits. Heights count from the bent sheet, and nearest atoms are in Å from the defect's middle, with z along the normal. Moments are Hirshfeld's. A small v is a vacancy.", "notes": ["In r²SCAN+rVV10 the level to the charge +2 lies well inside the valence band, and isn't listed.", "At the charge -2, r²SCAN+rVV10 didn't hold a further electron at the defect."], "host_values": {"lattice_constants_Å": {"HSE06": [3.598], "r²SCAN+rVV10": [3.577], "rev-vdW-DF2": [3.61]}, "bonds_in_HSE06_Å": {"Ga–S": [2.33], "Ga–Ga": [2.46]}, "band_gap_eV": {"HSE06": 3.24, "screened hybrid": 4.29, "r²SCAN+rVV10": 2.81, "rev-vdW-DF2": 2.43, "r²SCAN+rVV10 with spin–orbit coupling": 2.8, "G₀W₀ from r²SCAN, on HSE06's structure": 4.25}, "valence_band_from_the_vacuum_eV": {"HSE06": -6.78, "screened hybrid": -7.34, "r²SCAN+rVV10": -6.49, "rev-vdW-DF2": -6.45, "r²SCAN+rVV10 with spin–orbit coupling": -6.49}, "static_screening_length_in_r²SCAN+rVV10_Å": 32.8, "carriers_trapped_by_the_perfect_sheet": {"about": "In the same cells and methods, the sheet with no defect was searched for a pair of holes or of electrons that traps itself, from joined atoms and broken bonds, and in HSE06 for a single carrier, from a few distortions. A positive depth means that they are lower trapped than in the band, and a negative one that the state is metastable. No barrier to trapping was calculated, and none of this was checked against a measurement.", "states": [{"carriers": "two electrons", "structure_in_HSE06": "Of the host's atoms, these have drawn together: Ga–Ga from 4.36 to 2.71 Å. Of the host's atoms, these have drawn apart: Ga–S from 2.33 to 3.26 Å and Ga–S from 2.33 to 3.27 Å.", "transition": "(0/-2)", "below_the_conduction_band_eV": {"HSE06": -0.64, "screened hybrid": -0.13, "r²SCAN+rVV10": -0.77}}, {"carriers": "a hole", "structure_in_HSE06": "No bond is made or broken. The largest moment is 0.12 μB, on Ga.", "transition": "(+1/0)", "above_the_valence_band_eV": {"HSE06": -0.27, "screened hybrid": 0.25}}, {"carriers": "two holes", "structure_in_HSE06": "Of the host's atoms, these have drawn apart: Ga–Ga from 2.46 to 4.32 Å.", "transition": "(+2/0)", "above_the_valence_band_eV": {"HSE06": -0.43, "screened hybrid": 0.01, "r²SCAN+rVV10": -0.83}}]}, "formation_energy_eV_per_formula_unit": {"HSE06": -1.55, "r²SCAN+rVV10": -1.46, "rev-vdW-DF2": -1.28}}, "formation_energy_when_neutral_eV": {"from graphite, H₂ gas and α-S": {"HSE06": 3.25, "r²SCAN+rVV10": 3.15, "rev-vdW-DF2": 3.02, "r²SCAN+rVV10 in the large cell": 3.15}, "on the two limits": "They are lower bounds, since a guest's own compounds with the host's elements may form first, which can raise them by several eV.", "Ga-rich, with C from graphite and H from H₂ gas": {"HSE06": 1.7, "r²SCAN+rVV10": 1.69, "rev-vdW-DF2": 1.74}, "S-rich, with C from graphite and H from H₂ gas": {"HSE06": 3.25, "r²SCAN+rVV10": 3.15, "rev-vdW-DF2": 3.02}}, "charge_with_the_Fermi_level_at_mid_gap": {"HSE06": "-1", "screened hybrid": "-1", "r²SCAN+rVV10": "-1", "rev-vdW-DF2": "-1"}, "charges_stable_within_the_gap": {"HSE06": [1, 0, -1], "screened hybrid": [1, 0, -1]}, "charge_transition_levels": [{"transition": "(+1/0)", "from_the_vacuum_eV": {"HSE06": -6.09, "screened hybrid": -6.29, "r²SCAN+rVV10": -6.36, "rev-vdW-DF2": -6.38, "r²SCAN+rVV10 with spin–orbit coupling": -6.36, "r²SCAN+rVV10 in the large cell": -6.38}, "above_the_valence_band_eV": {"HSE06": 0.69, "screened hybrid": 1.05, "r²SCAN+rVV10": 0.13, "rev-vdW-DF2": 0.07, "r²SCAN+rVV10 with spin–orbit coupling": 0.13, "r²SCAN+rVV10 in the large cell": 0.11}, "below_the_conduction_band_eV": {"HSE06": 2.55, "screened hybrid": 3.24, "r²SCAN+rVV10": 2.67, "rev-vdW-DF2": 2.36, "r²SCAN+rVV10 with spin–orbit coupling": 2.67, "r²SCAN+rVV10 in the large cell": 2.69}}, {"transition": "(0/-1)", "from_the_vacuum_eV": {"HSE06": -5.84, "screened hybrid": -5.88, "r²SCAN+rVV10": -5.81, "rev-vdW-DF2": -5.84, "r²SCAN+rVV10 with spin–orbit coupling": -5.81, "r²SCAN+rVV10 in the large cell": -5.81}, "above_the_valence_band_eV": {"HSE06": 0.93, "screened hybrid": 1.46, "r²SCAN+rVV10": 0.68, "rev-vdW-DF2": 0.6, "r²SCAN+rVV10 with spin–orbit coupling": 0.68, "r²SCAN+rVV10 in the large cell": 0.68}, "below_the_conduction_band_eV": {"HSE06": 2.31, "screened hybrid": 2.83, "r²SCAN+rVV10": 2.12, "rev-vdW-DF2": 1.83, "r²SCAN+rVV10 with spin–orbit coupling": 2.12, "r²SCAN+rVV10 in the large cell": 2.13}}], "agreement_of_the_methods": "HSE06, r²SCAN+rVV10 and rev-vdW-DF2 agree on the sign of the formation energy from the elements, and span 0.23 eV, or 7% of the largest. HSE06, screened hybrid, r²SCAN+rVV10 and rev-vdW-DF2 agree on its charge at mid-gap. From the vacuum, the 4 functionals' (+1/0) levels span 0.29 eV, or 9% of HSE06's gap. From the vacuum, the 4 functionals' (0/-1) levels span 0.07 eV, or 2% of HSE06's gap.", "states": [{"charge": 1, "method": "HSE06", "net_spin_μB": 0, "structure": "One Ga lies 1.03 Å outwards from a site of Ga, with 3 S at 2.18 and 2.20 (×2) Å. From it, that site's other neighbours are 1 Ga at 4.27 Å. One C lies 0.30 Å inwards and 0.11 Å sideways from a site of S, with 1 H at 1.10 Å and 3 Ga at 1.92 and 2.00 (×2) Å. One H lies 0.78 Å outwards and 0.36 Å sideways from a site of S, with 1 C at 1.10 Å. Those two sites are 4.09 Å apart.", "Bader_charges_e": ["Ga +1.29", "C -1.19", "H +0.06"], "one_electron_levels_in_the_gap_eV": {"HSE06": ["2.61: empty, 64% on Ga, 32% on S", "2.97: empty, 55% on Ga, 44% on S"], "r²SCAN+rVV10 with spin–orbit coupling": ["1.94 (×2): empty", "2.51 (×2): empty"]}, "charge_correction_eV": 0.83, "nearest_atoms": ["Ga -1.32 0.76 -2.20", "C 0.55 -0.32 2.05", "H 0.77 -0.44 3.13", "Ga -1.11 0.64 2.07", "Ga 2.11 0.68 1.29", "Ga 0.47 -2.17 1.29", "S 0.56 -0.32 -2.39", "S -1.34 2.96 -2.33", "S -3.23 -0.32 -2.33", "S 2.24 -3.36 2.27", "S 4.03 -0.26 2.27", "S -1.31 -3.37 2.29", "S 2.26 2.82 2.29", "S -1.33 2.87 2.25", "S -3.15 -0.29 2.25"], "next_states_found": [{"higher_by_eV": {"HSE06": 0.72}, "net_spin_μB": 2, "structure": "One C lies 0.44 Å inwards and 0.05 Å sideways from a site of S, with 1 H at 1.10 Å and 3 Ga at 1.97 (×2) and 2.00 Å. One H lies 0.66 Å outwards and 0.05 Å sideways from a site of S, with 1 C at 1.10 Å."}]}, {"charge": 0, "method": "HSE06", "net_spin_μB": 1, "structure": "One C lies 0.40 Å inwards and 0.05 Å sideways from a site of S, with 1 H at 1.10 Å and 3 Ga at 1.96 and 1.99 (×2) Å. One H lies 0.70 Å outwards from a site of S, with 1 C at 1.10 Å.", "largest_moments_μB": ["Ga 0.25", "Ga 0.20", "S 0.10", "S 0.09", "S 0.09", "S 0.07", "S 0.07"], "Bader_charges_e": ["C -1.17", "H +0.04"], "one_electron_levels_in_the_gap_eV": {"HSE06": ["0.07 (×3): up, filled, 61% on S, 37% on Ga", "0.08 (×2): down, filled, 61% on S, 37% on Ga", "1.18: down, empty, 50% on Ga, 42% on S, 5% on C"], "r²SCAN+rVV10 with spin–orbit coupling": ["0.06 (×2): filled", "0.09 (×3): filled", "0.52: empty"]}, "nearest_atoms": ["C 0.01 -0.01 1.91", "H -0.01 0.01 3.01", "Ga -1.63 0.94 1.42", "Ga -0.02 -1.88 1.26", "Ga 1.62 0.96 1.26", "S 1.76 -3.07 2.28", "S 3.54 0.01 2.28", "S 1.76 3.10 2.29", "S -1.80 -3.08 2.29", "S -1.82 3.12 2.19", "S -3.61 0.01 2.19"]}, {"charge": -1, "method": "HSE06", "net_spin_μB": 0, "structure": "One C lies 0.32 Å inwards from a site of S, with 1 H at 1.09 Å and 3 Ga at 1.98 Å. One H lies 0.77 Å outwards from a site of S, with 1 C at 1.09 Å.", "Bader_charges_e": ["C -1.19", "H +0.03"], "one_electron_levels_in_the_gap_eV": {"HSE06": ["0.20 (×3): filled, 56% on S, 38% on Ga"], "r²SCAN+rVV10 with spin–orbit coupling": ["0.20 (×6): filled"]}, "charge_correction_eV": 0.77, "nearest_atoms": ["C 0.00 0.00 1.97", "H 0.00 0.00 3.07", "Ga 0.00 -1.85 1.27", "Ga -1.60 0.92 1.26", "Ga 1.60 0.93 1.27", "S -1.78 3.08 2.28", "S 1.78 -3.08 2.28", "S 3.56 0.00 2.28", "S -1.78 -3.08 2.27", "S -3.56 0.00 2.27", "S 1.78 3.09 2.28"]}], "lowest_neutral_shapes_of_the_search": [{"method": "r²SCAN+rVV10, roughly, in the small cell", "above_the_lowest_eV": 0.0, "net_spin_μB": 1, "structure": "One C lies 0.40 Å inwards and 0.05 Å sideways from a site of S, with 1 H at 1.10 Å and 3 Ga at 1.96 and 1.98 (×2) Å. One H lies 0.70 Å outwards from a site of S, with 1 C at 1.10 Å."}, {"method": "r²SCAN+rVV10, roughly, in the small cell", "above_the_lowest_eV": 1.04, "net_spin_μB": 1, "structure": "One C lies 0.94 Å inwards from a site of S, with 1 H at 1.10 Å and 3 Ga at 1.94 and 2.00 (×2) Å. One H lies 2.04 Å inwards from a site of S, with 1 C at 1.10 Å."}, {"method": "r²SCAN+rVV10, roughly, in the small cell", "above_the_lowest_eV": 1.92, "net_spin_μB": 1, "structure": "One Ga lies 1.22 Å outwards and 0.34 Å sideways from a site of Ga, with 1 H at 1.54 Å, 1 C at 1.98 Å and 2 S at 2.39 Å. From it, that site's other neighbours are 1 Ga at 3.33 Å. One C lies 1.34 Å inwards and 0.52 Å sideways from a site of S, with 4 Ga at 1.98, 2.01, 2.04 and 2.06 Å. One H lies 1.63 Å outwards and 1.19 Å sideways from a site of S, with 1 Ga at 1.54 Å. Those two sites are 2.33 Å apart. The sheet bends by 0.2 Å across the cell."}, {"method": "r²SCAN+rVV10, roughly, in the small cell", "above_the_lowest_eV": 2.1, "net_spin_μB": 1, "structure": "One Ga lies 0.43 Å inwards and 0.87 Å sideways from a site of Ga, with 2 S at 2.32 and 2.36 Å and 2 Ga at 2.41 and 2.88 Å. One C lies 1.58 Å inwards and 0.80 Å sideways from a site of S, with 1 H at 1.10 Å and 3 Ga at 1.89, 2.04 and 2.06 Å. One H lies 0.69 Å from the sheet's middle plane, leaning from its nearest atom, with 1 C at 1.10 Å. Those two sites are 2.33 Å apart. Of the host's atoms, these have drawn apart: Ga–Ga from 2.44 to 3.08 Å. The sheet bends by 0.2 Å across the cell."}], "run_times": ["r²SCAN+rVV10 single point in our DFT code (48 atoms): 14 s on 4 vCPUs (AMD EPYC).", "r²SCAN+rVV10 rough relaxations of the search, up to eight in turn, in our DFT code, 18 runs (49 atoms): 56 to 1,076 s each on 4 vCPUs (AMD EPYC 9755).", "relaxations with a learned potential, and not DFT (49 atoms): 3 s on one shared H100.", "relaxations with the learned potential PET-MAD, and not DFT (49 atoms): 151 s on 16 vCPUs (AMD EPYC).", "r²SCAN+rVV10 single point in our DFT code, 5 runs (144 to 145 atoms): 40 to 238 s each on 16 vCPUs (AMD EPYC, AMD EPYC 9755, Intel Xeon 6975P-C).", "r²SCAN+rVV10 relaxation in our DFT code, 10 runs (145 atoms): 159 to 753 s each on 16 vCPUs (AMD EPYC 9755, Intel Xeon 6975P-C).", "HSE06 single point in our DFT code (144 atoms): 17 s on one H200.", "HSE06 relaxation in our DFT code, 9 runs (145 atoms): 15 to 36 s each on one H100.", "HSE06 search for a lower electronic state in our DFT code, 3 runs (145 atoms): 48 to 74 s each on one H100.", "r²SCAN+rVV10 search for a lower electronic state in our DFT code, 3 runs (145 atoms): 403 to 553 s each on 16 vCPUs (AMD EPYC 9755, Intel Xeon 6975P-C).", "screened hybrid single point in our DFT code (144 atoms): 36 s on one H200.", "screened hybrid single point with a search for a lower electronic state in our DFT code, 3 runs (145 atoms): 63 to 144 s each on one H100.", "rev-vdW-DF2 single point in our DFT code (144 atoms): 67 s on 16 vCPUs (AMD EPYC).", "rev-vdW-DF2 relaxation with a search for a lower electronic state in our DFT code, 3 runs (145 atoms): 192 to 454 s each on 16 vCPUs (AMD EPYC 9755).", "r²SCAN+rVV10 spin–orbit single point in our DFT code (144 atoms): 14 s on one H200.", "r²SCAN+rVV10 spin–orbit single point with a search for a lower electronic state in our DFT code, 3 runs (145 atoms): 15 to 44 s each on one H100.", "r²SCAN+rVV10 single point in our DFT code (256 atoms): 13 s on one H200.", "r²SCAN+rVV10 relaxation in our DFT code, 3 runs (257 atoms): 23 to 30 s each on one H100."]}